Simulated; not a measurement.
{"material": "amorphous SiO₂/largely crystalline HfO₂ with an oxide layer of 50% Li and 50% P", "family": "dipole layers between amorphous silica and largely crystalline hafnia", "design": {"dopant": "Li", "codopant": "P", "share": 50}, "added_cations_1e14_per_cm2": {"Li": 3.63, "P": 3.63}, "method": "Learned potentials made this structure. NEP89 quenched the two films, and PET-MAD relaxed them, and then, with every mass set to 25 u, melted the middle of the stack at 5000 K, held it at 3200 K for 4.5 ps, cooled it to 1400 K in 9 ps and then to 100 K, and relaxed it. r²SCAN at 500 eV (PAW, Γ point, dipole correction) then relaxed it for up to 12 steps, towards 0.12 eV/Å. Atoms tagged 0 stayed where the potentials put them, and those tagged 2 moved as one body. The undoped stacks' and crystalline oxides' values were calculated beforehand in the DFT code, with the same PAW files. A threshold shift is the vacuum step of a blank, which is the same stack with a layer of HfO₂, less this stack's. In trials with P alone, no chain of bonds joined the silica to the hafnia in 3 of 16 cells. The shift of such a cell is that of two separate faces with the oxide between them, and not of a bonded gate stack.", "check_against_measurements": "This method missed its check: for six elements, differences between mean shifts were 0.32 V off, where 0.25 was allowed and predicting no change gives 0.44. That supports a large change's direction, and not its size. The other quantities are unchecked. No measured shift was compared for Li. No measured shift was compared for P.", "limits": "There is no silicon channel, gate metal or fixed charge, and the layer was put at the interface by hand. The potentials have no explicit long-range electrostatics. PET-MAD's energies favour large dipoles more than r²SCAN's do, so it probably exaggerates differences between layers. The slab's free faces can set its gap. The melt's height is fixed by an assumed volume for each oxide, which the added thickness mostly repeats.", "note": "This is one small glass. Its step scatters from glass to glass by 0.6 to 1.2 V, depending on the layer, so only the mean of many is a prediction. A state's shares are as the DFT code divides it among the atoms, and another division would give other shares.", "zero_of_the_shifts": "The blank only adds HfO₂ to HfO₂, which should shift nothing, yet its vacuum step lies 0.26 ± 0.05 V from that of the stack with no layer, for an unknown cause. So the zero of these shifts is unsure by about that much, and those from the blank were mostly more negative than the measured ones.", "threshold_shift_of_all_cells_V": {"mean": -0.717, "standard_error": 0.1, "cells": 127, "mean_from_the_stack_with_no_layer": -0.445}, "r2SCAN": {"vacuum_step_hafnia_less_silica_eV": -1.371, "slab_gap_eV": 3.925, "highest_filled_state_shares": {"O": 0.95, "Si": 0.0, "Hf": 0.04, "Li": 0.01, "P": 0.0}, "lowest_empty_state_shares": {"O": 0.34, "Si": 0.0, "Hf": 0.64, "Li": 0.0, "P": 0.01}, "threshold_shift_V": -0.289, "largest_force_left_eV_per_angstrom": 0.124, "dopants": {"Li": {"effective_coordination_number": 3.11, "oxygen_bond_angstrom": 1.965, "share_of_its_oxygens_on_Si": 0.18, "share_of_its_oxygens_on_Hf": 0.64}, "P": {"effective_coordination_number": 3.89, "oxygen_bond_angstrom": 1.539, "share_of_its_oxygens_on_Si": 0.19, "share_of_its_oxygens_on_Hf": 0.62}}, "Si_O_Si_bridges": 45, "oxygens_on_one_Si": 6, "O_O_bonds": 0}, "structure_from_the_learned_potentials": {"cell_angstrom": [10.5, 10.5, 29.0], "elements": "O O O O O O Si O O O O Si O Si O O O O O O Si Si O O O Si O O Si Si O O Si O O O Si Si O O O Si O Si O Si O O O O O Si Si Si O O Si Si O Si O Si O Si O O O Si O O O Si O Hf Hf O O Hf O Hf Hf O O Hf O O Hf O O O O O Hf Hf Hf O O O O O O Hf O Hf O O O Hf O Hf O Hf Hf Hf O O Hf O O O O O O Hf O O O O O O O O Hf O O O Hf Hf O O Hf Hf O O Li Li O O P O O Li P O O P O P O O O O Li O", "tags": "01110010100100101010101110010100001011001011010001100111001001001101110112221122112222222111111122212222122211122111112121111222112112212122211111111111111111111111", "positions_angstrom": [[5.513, 0.102, 5.621], [9.851, 0.56, 9.99], [1.956, 7.354, 10.942], [7.95, 6.774, 12.043], [1.048, 9.253, 6.384], [4.401, 6.578, 8.509], [4.338, 3.528, 9.729], [0.268, 1.223, 5.58], [5.832, 0.948, 12.61], [9.171, 1.807, 7.566], [7.974, 6.078, 5.452], [4.621, 1.981, 12.284], [6.774, 4.021, 6.43], [9.333, 6.546, 8.193], [8.271, 0.186, 12.052], [2.059, 8.61, 8.698], [10.172, 8.913, 11.918], [5.366, 3.629, 8.511], [9.081, 6.602, 9.821], [2.837, 3.448, 9.071], [5.236, 7.621, 9.4], [8.251, 4.642, 6.23], [4.463, 4.818, 10.712], [9.722, 8.148, 14.494], [4.678, 3.482, 12.968], [6.03, 10.327, 8.635], [4.247, 4.987, 6.467], [6.402, 10.474, 10.212], [10.263, 1.562, 8.718], [2.596, 8.628, 10.228], [8.074, 7.434, 7.638], [4.642, 2.486, 6.212], [9.298, 1.867, 5.946], [9.106, 3.44, 5.508], [0.448, 0.765, 12.402], [2.879, 0.58, 6.12], [6.712, 10.316, 11.821], [1.657, 6.053, 11.846], [4.71, 0.629, 8.094], [7.489, 8.835, 5.525], [3.278, 1.088, 12.778], [4.408, 0.924, 6.504], [2.942, 5.518, 12.702], [1.951, 0.897, 11.801], [7.22, 0.104, 7.581], [4.436, 5.004, 12.326], [5.75, 8.758, 8.398], [9.016, 5.047, 7.619], [2.831, 7.26, 6.564], [1.902, 2.336, 11.108], [2.278, 10.082, 10.89], [1.318, 0.357, 6.5], [1.547, 7.996, 7.29], [1.519, 3.474, 10.045], [4.013, 9.574, 15.482], [1.228, 4.864, 10.813], [7.268, 7.373, 6.205], [4.265, 6.544, 6.887], [6.36, 8.825, 12.456], [5.257, 3.793, 6.899], [1.049, 0.831, 8.037], [6.672, 7.28, 12.985], [5.643, 7.14, 6.245], [7.098, 10.354, 5.969], [4.613, 2.228, 10.678], [4.207, 8.367, 10.407], [0.276, 7.023, 7.573], [9.797, 10.456, 11.543], [5.464, 6.189, 12.748], [0.193, 3.025, 9.259], [8.124, 0.929, 5.308], [0.326, 8.177, 13.287], [2.604, 2.176, 19.381], [0.411, 1.979, 23.262], [0.412, 7.234, 23.26], [5.664, 3.132, 23.683], [0.4, 1.041, 18.538], [10.394, 5.93, 18.638], [9.166, 8.384, 23.685], [9.163, 9.819, 22.156], [0.584, 2.856, 19.649], [9.21, 9.64, 19.972], [2.157, 8.382, 23.686], [7.411, 7.235, 23.265], [7.411, 0.73, 21.675], [3.911, 0.73, 21.673], [2.162, 4.568, 22.163], [5.662, 8.383, 23.692], [9.162, 5.941, 23.633], [7.379, 0.561, 18.548], [5.262, 2.198, 19.936], [0.988, 7.521, 19.041], [8.565, 7.402, 15.858], [4.323, 8.071, 19.162], [7.367, 2.08, 19.858], [8.158, 8.887, 17.051], [7.415, 3.456, 21.868], [3.912, 5.981, 21.678], [0.415, 5.973, 21.68], [8.724, 7.244, 19.057], [0.413, 3.447, 21.871], [3.911, 7.232, 23.264], [5.659, 0.692, 23.63], [2.161, 9.817, 22.155], [4.404, 5.777, 16.219], [0.412, 8.697, 21.862], [2.165, 5.94, 23.634], [5.663, 4.572, 22.159], [7.19, 3.072, 18.064], [3.976, 0.761, 19.58], [5.382, 9.756, 20.003], [5.661, 9.82, 22.161], [9.166, 4.57, 22.162], [7.362, 5.785, 19.453], [5.763, 4.643, 20.072], [0.225, 3.923, 18.11], [3.912, 3.909, 19.501], [6.154, 7.454, 19.534], [2.16, 3.129, 23.691], [4.339, 3.473, 17.61], [3.912, 3.455, 21.874], [9.119, 4.889, 19.981], [2.019, 4.459, 20.09], [5.916, 4.325, 16.718], [7.071, 7.172, 14.529], [9.161, 0.689, 23.629], [3.913, 8.703, 21.876], [0.411, 0.723, 21.677], [1.477, 1.55, 16.271], [9.236, 2.295, 20.169], [7.411, 5.982, 21.681], [6.802, 3.029, 15.553], [7.539, 8.98, 18.9], [9.162, 3.131, 23.688], [5.66, 5.941, 23.633], [1.998, 5.562, 17.044], [7.412, 1.986, 23.258], [0.555, 9.378, 19.183], [7.411, 8.704, 21.874], [2.16, 0.687, 23.627], [3.911, 1.982, 23.259], [7.541, 1.575, 16.708], [2.498, 9.686, 19.878], [9.812, 6.124, 16.743], [3.122, 2.117, 16.913], [0.573, 4.566, 16.353], [7.068, 5.738, 17.437], [3.919, 5.984, 18.7], [0.406, 0.796, 16.982], [4.11, 0.499, 17.535], [6.553, 6.958, 10.072], [2.08, 8.865, 15.768], [7.785, 6.12, 10.626], [0.64, 9.737, 17.081], [1.687, 8.829, 13.821], [3.33, 6.226, 17.218], [6.124, 0.303, 16.033], [4.911, 10.04, 16.58], [0.519, 6.567, 12.867], [3.202, 7.772, 17.362], [9.5, 1.148, 16.426], [7.582, 4.677, 10.611], [3.306, 9.726, 13.763], [5.444, 8.939, 17.567]]}, "structure_after_r2SCAN": {"cell_angstrom": [10.5, 10.5, 29.0], "elements": "O O O O O O Si O O O O Si O Si O O O O O O Si Si O O O Si O O Si Si O O Si O O O Si Si O O O Si O Si O Si O O O O O Si Si Si O O Si Si O Si O Si O Si O O O Si O O O Si O Hf Hf O O Hf O Hf Hf O O Hf O O Hf O O O O O Hf Hf Hf O O O O O O Hf O Hf O O O Hf O Hf O Hf Hf Hf O O Hf O O O O O O Hf O O O O O O O O Hf O O O Hf Hf O O Hf Hf O O Li Li O O P O O Li P O O P O P O O O O Li O", "tags": "01110010100100101010101110010100001011001011010001100111001001001101110112221122112222222111111122212222122211122111112121111222112112212122211111111111111111111111", "positions_angstrom": [[5.513, 0.102, 5.621], [9.801, 0.586, 9.951], [2.011, 7.358, 10.944], [7.944, 6.722, 12.005], [1.048, 9.253, 6.384], [4.401, 6.578, 8.509], [4.334, 3.524, 9.718], [0.268, 1.223, 5.58], [5.834, 0.934, 12.55], [9.171, 1.807, 7.566], [7.974, 6.078, 5.452], [4.612, 1.957, 12.242], [6.774, 4.021, 6.43], [9.333, 6.546, 8.193], [8.284, 0.122, 12.044], [2.059, 8.61, 8.698], [10.263, 8.916, 11.652], [5.366, 3.629, 8.511], [9.076, 6.595, 9.813], [2.837, 3.448, 9.071], [5.23, 7.628, 9.396], [8.251, 4.642, 6.23], [4.442, 4.819, 10.696], [9.563, 8.481, 14.123], [4.636, 3.457, 12.935], [6.03, 10.327, 8.635], [4.247, 4.987, 6.467], [6.423, 10.463, 10.197], [10.263, 1.562, 8.718], [2.599, 8.648, 10.216], [8.074, 7.434, 7.638], [4.642, 2.486, 6.212], [9.298, 1.867, 5.946], [9.106, 3.44, 5.508], [0.417, 0.769, 12.356], [2.879, 0.58, 6.12], [6.724, 10.297, 11.797], [1.654, 6.072, 11.838], [4.71, 0.629, 8.094], [7.489, 8.835, 5.525], [3.272, 1.082, 12.694], [4.408, 0.924, 6.504], [2.922, 5.5, 12.703], [1.925, 0.913, 11.768], [7.22, 0.104, 7.581], [4.409, 4.975, 12.304], [5.75, 8.758, 8.398], [9.016, 5.047, 7.619], [2.831, 7.26, 6.564], [1.869, 2.374, 11.12], [2.276, 10.117, 10.83], [1.318, 0.357, 6.5], [1.547, 7.996, 7.29], [1.51, 3.495, 10.036], [4.163, 10.305, 14.938], [1.217, 4.897, 10.792], [7.268, 7.373, 6.205], [4.265, 6.544, 6.887], [6.347, 8.795, 12.412], [5.257, 3.793, 6.899], [1.049, 0.831, 8.037], [6.671, 7.251, 12.922], [5.643, 7.14, 6.245], [7.098, 10.354, 5.969], [4.622, 2.221, 10.642], [4.215, 8.397, 10.402], [0.276, 7.023, 7.573], [9.793, 10.458, 11.473], [5.456, 6.144, 12.748], [0.198, 3.033, 9.238], [8.124, 0.929, 5.308], [0.317, 8.288, 13.119], [2.816, 3.183, 18.643], [0.598, 3.009, 22.596], [0.598, 8.264, 22.594], [5.85, 4.162, 23.018], [0.596, 1.943, 17.914], [10.787, 6.755, 18.12], [9.352, 9.414, 23.019], [9.349, 10.849, 21.49], [0.774, 3.729, 19.033], [9.357, 10.602, 19.328], [2.343, 9.412, 23.02], [7.598, 8.265, 22.599], [7.597, 1.76, 21.01], [4.097, 1.76, 21.008], [2.348, 5.598, 21.498], [5.848, 9.413, 23.027], [9.348, 6.971, 22.968], [7.511, 1.601, 17.917], [5.418, 3.186, 19.229], [1.199, 8.466, 18.526], [8.542, 8.018, 15.746], [4.469, 9.052, 18.661], [7.525, 3.204, 19.136], [8.132, 9.849, 16.386], [7.601, 4.486, 21.203], [4.098, 7.011, 21.012], [0.601, 7.002, 21.015], [8.891, 8.252, 18.229], [0.6, 4.477, 21.205], [4.097, 8.262, 22.599], [5.845, 1.722, 22.964], [2.347, 10.847, 21.489], [4.484, 6.865, 15.601], [0.598, 9.726, 21.196], [2.351, 6.969, 22.969], [5.85, 5.602, 21.493], [7.384, 4.077, 17.316], [4.138, 1.746, 18.905], [5.564, 10.775, 19.374], [5.848, 10.85, 21.495], [9.352, 5.6, 21.497], [7.583, 6.85, 18.875], [6.005, 5.592, 19.404], [0.446, 4.749, 17.482], [4.132, 4.887, 18.762], [6.325, 8.46, 18.983], [2.346, 4.159, 23.026], [4.585, 4.524, 16.872], [4.098, 4.485, 21.208], [9.33, 5.893, 19.358], [2.178, 5.469, 19.403], [6.136, 5.413, 15.883], [7.07, 7.12, 14.471], [9.347, 1.719, 22.963], [4.099, 9.733, 21.21], [0.597, 1.753, 21.011], [1.61, 2.378, 15.609], [9.4, 3.27, 19.528], [7.597, 7.012, 21.015], [6.958, 3.973, 14.836], [7.64, 10.04, 18.248], [9.348, 4.161, 23.023], [5.846, 6.971, 22.967], [2.164, 6.507, 16.609], [7.598, 3.016, 22.592], [0.699, 10.296, 18.587], [7.597, 9.734, 21.208], [2.347, 1.717, 22.961], [4.097, 3.012, 22.594], [7.653, 2.529, 16.017], [2.662, 10.688, 19.264], [10.079, 6.918, 16.301], [3.233, 3.078, 16.274], [0.757, 5.52, 15.703], [7.237, 6.694, 16.903], [4.16, 6.971, 18.107], [0.53, 1.681, 16.358], [4.164, 1.415, 16.876], [6.541, 6.956, 10.064], [2.078, 9.629, 15.402], [7.77, 6.094, 10.582], [0.708, 10.611, 16.48], [1.694, 8.945, 13.628], [3.479, 7.237, 16.68], [6.179, 1.251, 15.446], [5.005, 10.929, 15.99], [0.532, 6.633, 12.862], [3.277, 8.761, 16.89], [9.623, 2.06, 15.837], [7.554, 4.658, 10.523], [3.452, 9.62, 13.39], [5.555, 9.897, 17.043]]}, "run_times": ["melt and quench of 2 cells with the learned potential PET-MAD, 64 runs (164 atoms): 2,331 to 5,961 s each on 4 vCPUs (AMD EPYC, Intel Xeon).", "r²SCAN relaxation, 128 runs (164 atoms): 110 to 1,378 s each on 16 vCPUs (AMD EPYC, Intel Xeon).", "HSE06 single point, 4 runs (164 atoms): 411 to 694 s each on 16 vCPUs (AMD EPYC, Intel Xeon)."]}